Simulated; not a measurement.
{"material": "amorphous SiO₂/largely crystalline HfO₂ with an oxide layer of 75% Be and 25% Tb", "family": "dipole layers between amorphous silica and largely crystalline hafnia", "design": {"dopant": "Be", "codopant": "Tb", "share": 25}, "added_cations_1e14_per_cm2": {"Be": 5.44, "Tb": 1.81}, "method": "Learned potentials made this structure. NEP89 quenched the two films, and PET-MAD relaxed them, and then, with every mass set to 25 u, melted the middle of the stack at 5000 K, held it at 3200 K for 4.5 ps, cooled it to 1400 K in 9 ps and then to 100 K, and relaxed it. r²SCAN in our DFT code at 500 eV (PAW, Γ point, dipole correction) then relaxed it for up to 12 steps, towards 0.12 eV/Å. Atoms tagged 0 stayed where the potentials put them, and those tagged 2 moved as one body. The undoped stacks' and crystalline oxides' values were calculated beforehand in our DFT code, with the same PAW files. A threshold shift is the vacuum step of a blank, which is the same stack with a layer of HfO₂, less this stack's. The learned potential is poor for open 4f shells, so it melted Y in place of Tb, and only the DFT relaxation tells the two apart. There Tb is trivalent, with its 4f electrons held in the core, so their levels are left out of the gap.", "check_against_measurements": "This method missed its check: for six elements, differences between mean shifts were 0.32 V off, where 0.25 was allowed and predicting no change gives 0.44. That supports a large change's direction, and not its size. The other quantities are unchecked. No measured shift was compared for Be. No measured shift was compared for Tb.", "limits": "There is no silicon channel, gate metal or fixed charge, and the layer was put at the interface by hand. The potentials have no explicit long-range electrostatics. PET-MAD's energies favour large dipoles more than r²SCAN's do, so it probably exaggerates differences between layers. The slab's free faces can set its gap. The melt's height is fixed by an assumed volume for each oxide, which the added thickness mostly repeats.", "note": "This is one small glass. Its step scatters from glass to glass by 0.6 to 1.2 V, depending on the layer, so only the mean of many is a prediction. A state's shares are as our DFT code divides it among the atoms, and another division would give other shares.", "caution": "Some of these results are doubtful; see the notes after them.", "zero_of_the_shifts": "The blank only adds HfO₂ to HfO₂, which should shift nothing, yet its vacuum step lies 0.26 ± 0.05 V from that of the stack with no layer, for an unknown cause. So the zero of these shifts is unsure by about that much, and those from the blank were mostly more negative than the measured ones. This layer's mean shift is negative from the blank and positive from the stack with no layer, so the calculation doesn't show which way it moves a threshold.", "threshold_shift_of_all_cells_V": {"mean": -0.131, "standard_error": 0.073, "cells": 128, "mean_from_the_stack_with_no_layer": 0.133}, "r2SCAN": {"vacuum_step_hafnia_less_silica_eV": -2.484, "slab_gap_eV": 3.381, "highest_filled_state_shares": {"O": 0.95, "Si": 0.04, "Hf": 0.0, "Tb": 0.0, "Be": 0.01}, "lowest_empty_state_shares": {"O": 0.4, "Si": 0.01, "Hf": 0.59, "Tb": 0.0, "Be": 0.0}, "threshold_shift_V": 1.429, "largest_force_left_eV_per_angstrom": 0.064, "dopants": {"Be": {"effective_coordination_number": 3.27, "oxygen_bond_angstrom": 1.597, "share_of_its_oxygens_on_Si": 0.63, "share_of_its_oxygens_on_Hf": 0.47}, "Tb": {"effective_coordination_number": 5.2, "oxygen_bond_angstrom": 2.251, "share_of_its_oxygens_on_Si": 0.7, "share_of_its_oxygens_on_Hf": 0.4}}, "Si_O_Si_bridges": 37, "oxygens_on_one_Si": 21, "O_O_bonds": 0}, "structure_from_the_learned_potentials": {"cell_angstrom": [10.5, 10.5, 28.0], "elements": "O Si O O O Si Si Si Si O O Si O O Si O O Si O O O Si O O O O O Si Si Si O O O O O Si O Si O Si O O O Si Si O O O Si Si O O Si O Si O O O O O O Si O O Si O O O O O O Si Hf O O Hf O Hf O Hf O O Hf O Hf O O O O O Hf Hf Hf O O Hf O O O Hf O Hf O Hf O O O O Hf Hf Hf Hf O Hf O O O Hf O O O O O Hf O Hf O O O O Hf O O O O Hf O O O O O Hf O O O O Tb O O Be Be Be O Be O O Be O Tb O Be", "tags": "00010110100001111010110111100011010001011100000110011110100001100101011122221121112222111111222122112222111122111222211221212211111221112122221111111111111111111", "positions_angstrom": [[9.705, 2.914, 5.317], [5.353, 4.503, 6.727], [2.316, 9.972, 5.841], [5.372, 3.937, 10.592], [0.91, 6.389, 7.657], [4.12, 9.056, 12.919], [9.103, 0.566, 11.435], [0.956, 6.766, 6.058], [10.326, 10.017, 14.182], [6.154, 0.969, 7.923], [7.594, 1.298, 5.755], [10.492, 2.656, 8.467], [0.578, 3.699, 7.371], [7.148, 8.798, 9.916], [3.848, 3.426, 9.976], [1.272, 9.269, 14.176], [9.829, 0.157, 10.058], [9.18, 1.547, 6.093], [5.218, 10.439, 10.298], [6.654, 5.392, 6.348], [0.736, 3.38, 12.197], [4.183, 7.29, 15.284], [1.204, 1.643, 8.845], [2.608, 0.626, 15.618], [3.317, 7.78, 12.305], [9.056, 2.147, 11.728], [7.969, 7.031, 13.134], [7.882, 5.614, 7.354], [3.874, 9.891, 6.378], [2.011, 6.292, 8.843], [8.992, 7.103, 10.638], [6.548, 6.229, 10.112], [5.508, 2.968, 6.21], [3.77, 6.892, 16.806], [10.183, 0.298, 5.744], [0.75, 9.684, 6.307], [4.953, 0.424, 5.675], [7.664, 7.358, 9.644], [9.308, 1.839, 7.692], [2.296, 3.536, 12.531], [9.287, 3.113, 16.208], [3.239, 2.705, 11.465], [0.666, 5.363, 5.235], [6.073, 1.426, 6.357], [3.725, 6.947, 6.54], [9.153, 5.271, 6.509], [5.13, 4.514, 8.348], [1.466, 6.931, 10.158], [9.125, 6.447, 12.135], [10.303, 4.247, 6.05], [4.221, 5.457, 6.083], [10.048, 3.495, 9.778], [0.843, 0.114, 9.28], [7.85, 1.622, 14.478], [6.265, 4.761, 9.499], [3.804, 10.355, 7.942], [9.075, 4.824, 11.924], [2.442, 7.147, 5.604], [4.506, 8.368, 6.303], [0.769, 9.697, 7.94], [0.193, 8.203, 5.841], [9.862, 3.514, 11.382], [9.989, 10.256, 12.621], [7.91, 7.113, 8.004], [4.909, 0.551, 8.892], [9.427, 8.919, 15.017], [7.689, 4.542, 8.575], [4.145, 2.065, 9.148], [3.37, 6.848, 8.137], [1.815, 10.013, 10.36], [5.653, 9.219, 12.541], [8.863, 1.673, 15.693], [0.962, 6.522, 22.327], [0.954, 2.52, 20.759], [0.962, 5.045, 20.943], [4.46, 1.268, 22.339], [9.786, 8.956, 19.047], [2.541, 10.246, 17.47], [2.712, 5.372, 22.759], [1.152, 2.439, 18.554], [2.685, 6.348, 18.908], [3.922, 8.818, 14.613], [6.21, 3.931, 21.233], [6.212, 0.12, 22.765], [0.959, 1.265, 22.338], [7.958, 10.299, 20.944], [6.651, 9.596, 15.177], [2.725, 3.748, 19.051], [2.565, 8.907, 19.078], [2.623, 2.569, 13.841], [6.586, 0.408, 13.538], [4.651, 2.622, 18.605], [7.961, 6.521, 22.329], [4.457, 7.769, 20.751], [0.96, 10.3, 20.937], [7.645, 7.585, 14.984], [2.709, 2.562, 22.713], [7.956, 2.522, 20.753], [0.583, 0.629, 17.815], [9.731, 9.69, 17.246], [6.213, 7.811, 22.707], [7.96, 1.27, 22.337], [4.461, 10.296, 20.95], [2.71, 3.93, 21.237], [7.576, 5.345, 17.607], [4.409, 9.336, 17.25], [6.238, 8.911, 19.012], [5.738, 6.936, 15.092], [6.21, 9.183, 21.235], [9.709, 9.186, 21.223], [6.352, 10.032, 17.18], [2.836, 4.977, 17.372], [7.927, 8.386, 17.121], [4.461, 6.516, 22.334], [2.704, 7.814, 22.704], [9.703, 2.566, 22.715], [7.956, 7.771, 20.744], [0.928, 7.349, 18.683], [1.989, 3.122, 16.643], [9.711, 5.376, 22.757], [4.46, 5.045, 20.944], [10.152, 3.712, 18.78], [9.711, 7.817, 22.694], [4.342, 7.753, 18.653], [4.457, 2.518, 20.754], [2.709, 9.182, 21.229], [2.726, 5.044, 12.499], [0.956, 5.821, 16.923], [9.632, 6.41, 18.698], [10.233, 0.82, 15.158], [7.696, 7.157, 18.74], [9.712, 0.122, 22.755], [6.211, 5.37, 22.757], [2.986, 1.242, 18.61], [9.136, 6.291, 15.604], [9.448, 4.87, 17.194], [2.706, 0.12, 22.758], [5.793, 6.378, 18.744], [7.96, 5.049, 20.942], [0.963, 7.771, 20.74], [6.207, 2.562, 22.708], [9.708, 3.933, 21.238], [5.672, 1.281, 17.613], [0.984, 8.581, 16.945], [3.206, 10.428, 12.939], [4.705, 4.239, 17.282], [1.254, 8.42, 11.552], [8.323, 0.64, 16.905], [2.735, 4.6, 9.483], [6.389, 9.671, 10.884], [2.645, 10.096, 14.436], [2.349, 2.19, 15.359], [5.129, 1.546, 13.348], [3.707, 1.547, 12.819], [6.16, 3.75, 19.195], [2.966, 6.468, 14.549], [6.086, 4.9, 18.109], [7.583, 0.1, 11.744], [0.622, 7.107, 15.044], [0.027, 6.935, 12.861], [3.104, 6.354, 12.984]]}, "structure_after_r2SCAN": {"cell_angstrom": [10.5, 10.5, 28.0], "elements": "O Si O O O Si Si Si Si O O Si O O Si O O Si O O O Si O O O O O Si Si Si O O O O O Si O Si O Si O O O Si Si O O O Si Si O O Si O Si O O O O O O Si O O Si O O O O O O Si Hf O O Hf O Hf O Hf O O Hf O Hf O O O O O Hf Hf Hf O O Hf O O O Hf O Hf O Hf O O O O Hf Hf Hf Hf O Hf O O O Hf O O O O O Hf O Hf O O O O Hf O O O O Hf O O O O O Hf O O O O Tb O O Be Be Be O Be O O Be O Tb O Be", "tags": "00010110100001111010110111100011010001011100000110011110100001100101011122221121112222111111222122112222111122111222211221212211111221112122221111111111111111111", "positions_angstrom": [[9.705, 2.914, 5.317], [5.353, 4.503, 6.727], [2.316, 9.972, 5.841], [5.392, 3.93, 10.575], [0.91, 6.389, 7.657], [4.224, 9.107, 12.796], [9.148, 0.593, 11.372], [0.956, 6.766, 6.058], [10.416, 10.053, 14.068], [6.154, 0.969, 7.923], [7.594, 1.298, 5.755], [10.492, 2.656, 8.467], [0.578, 3.699, 7.371], [7.162, 8.806, 9.905], [3.878, 3.448, 9.901], [1.37, 9.323, 14.043], [9.842, 0.168, 9.998], [9.18, 1.547, 6.093], [5.21, 10.443, 10.305], [6.654, 5.392, 6.348], [0.801, 3.523, 12.172], [4.292, 7.348, 15.151], [1.204, 1.643, 8.845], [2.72, 0.669, 15.483], [3.443, 7.817, 12.189], [9.19, 2.152, 11.762], [8.029, 7.075, 13.05], [7.882, 5.614, 7.354], [3.874, 9.891, 6.378], [2.011, 6.292, 8.843], [9.021, 7.097, 10.569], [6.554, 6.237, 10.105], [5.508, 2.968, 6.21], [3.865, 6.969, 16.671], [10.183, 0.298, 5.744], [0.75, 9.684, 6.307], [4.953, 0.424, 5.675], [7.667, 7.365, 9.624], [9.308, 1.839, 7.692], [2.376, 3.589, 12.447], [9.452, 3.165, 16.059], [3.27, 2.702, 11.389], [0.666, 5.363, 5.235], [6.073, 1.426, 6.357], [3.725, 6.947, 6.54], [9.153, 5.271, 6.509], [5.13, 4.514, 8.348], [1.473, 6.924, 10.161], [9.175, 6.462, 12.058], [10.303, 4.247, 6.05], [4.221, 5.457, 6.083], [10.052, 3.507, 9.768], [0.858, 0.122, 9.252], [7.931, 1.685, 14.383], [6.278, 4.77, 9.493], [3.804, 10.355, 7.942], [9.084, 4.836, 11.903], [2.442, 7.147, 5.604], [4.506, 8.368, 6.303], [0.769, 9.697, 7.94], [0.193, 8.203, 5.841], [9.913, 3.549, 11.37], [10.008, 10.222, 12.526], [7.91, 7.113, 8.004], [4.909, 0.551, 8.892], [9.546, 8.959, 14.921], [7.689, 4.542, 8.575], [4.162, 2.072, 9.103], [3.37, 6.848, 8.137], [1.858, 10.063, 10.326], [5.772, 9.251, 12.49], [8.986, 1.73, 15.56], [1.123, 6.56, 22.161], [1.115, 2.558, 20.593], [1.123, 5.083, 20.777], [4.621, 1.306, 22.174], [9.935, 8.991, 18.903], [2.686, 10.291, 17.328], [2.873, 5.409, 22.593], [1.294, 2.487, 18.396], [2.841, 6.385, 18.772], [4.006, 8.87, 14.494], [6.371, 3.969, 21.067], [6.373, 0.157, 22.6], [1.12, 1.302, 22.173], [8.119, 10.336, 20.779], [6.776, 9.658, 15.065], [2.874, 3.799, 18.894], [2.717, 8.946, 18.923], [2.688, 2.615, 13.746], [6.654, 0.49, 13.439], [4.802, 2.689, 18.432], [8.122, 6.558, 22.164], [4.618, 7.806, 20.586], [1.121, 10.338, 20.772], [7.756, 7.627, 14.886], [2.87, 2.599, 22.548], [8.116, 2.559, 20.588], [0.731, 0.671, 17.682], [9.878, 9.737, 17.106], [6.374, 7.849, 22.541], [8.12, 1.307, 22.172], [4.622, 10.334, 20.785], [2.871, 3.967, 21.072], [7.718, 5.393, 17.447], [4.559, 9.395, 17.106], [6.391, 8.961, 18.87], [5.846, 7.003, 14.99], [6.371, 9.221, 21.069], [9.87, 9.223, 21.058], [6.498, 10.089, 17.043], [2.984, 5.032, 17.22], [8.067, 8.442, 16.995], [4.622, 6.554, 22.168], [2.865, 7.852, 22.539], [9.864, 2.603, 22.55], [8.117, 7.809, 20.579], [1.081, 7.377, 18.526], [2.118, 3.171, 16.506], [9.872, 5.414, 22.591], [4.62, 5.082, 20.778], [10.291, 3.753, 18.648], [9.872, 7.854, 22.529], [4.496, 7.804, 18.493], [4.618, 2.555, 20.588], [2.87, 9.22, 21.064], [2.889, 5.07, 12.388], [1.095, 5.855, 16.8], [9.777, 6.45, 18.558], [10.346, 0.875, 15.012], [7.85, 7.198, 18.588], [9.872, 0.159, 22.589], [6.372, 5.407, 22.592], [3.141, 1.299, 18.44], [9.275, 6.345, 15.49], [9.59, 4.918, 17.048], [2.867, 0.157, 22.592], [5.94, 6.427, 18.575], [8.121, 5.086, 20.776], [1.124, 7.808, 20.575], [6.368, 2.6, 22.543], [9.869, 3.971, 21.072], [5.822, 1.343, 17.457], [1.124, 8.624, 16.803], [3.292, 10.464, 12.804], [4.854, 4.307, 17.124], [1.344, 8.46, 11.524], [8.476, 0.701, 16.783], [2.738, 4.604, 9.452], [6.431, 9.709, 10.847], [2.742, 10.15, 14.296], [2.455, 2.229, 15.239], [5.178, 1.596, 13.284], [3.777, 1.598, 12.678], [6.318, 3.803, 19.03], [3.099, 6.5, 14.42], [6.234, 4.953, 17.942], [7.607, 0.197, 11.637], [0.754, 7.146, 14.908], [0.077, 6.944, 12.778], [3.25, 6.387, 12.859]]}, "notes_on_the_results": {"known_limit": "Where our DFT code holds a lanthanide's 4f shell in the core, it uses pslibrary's PAW files with an added f projector. That projector was set by agreement with VASP, so a repeat in VASP isn't wholly independent. "}, "run_times": ["melt and quench of 2 cells with the learned potential PET-MAD, 64 runs (161 atoms): 2,638 to 6,477 s each on 4 vCPUs (AMD EPYC, Intel Xeon).", "r²SCAN relaxation in our DFT code, 128 runs (161 atoms): 132 to 972 s each on 16 vCPUs (AMD EPYC, Intel Xeon).", "HSE06 single point in our DFT code, 4 runs (161 atoms): 801 to 875 s each on 16 vCPUs (AMD EPYC, Intel Xeon)."]}